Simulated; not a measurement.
{"material": "amorphous SiO₂/largely crystalline HfO₂ with an oxide layer of 75% Ta and 25% Ba", "family": "dipole layers between amorphous silica and largely crystalline hafnia", "design": {"dopant": "Ta", "codopant": "Ba", "share": 25}, "added_cations_1e14_per_cm2": {"Ba": 1.81, "Ta": 5.44}, "method": "Learned potentials made this structure. NEP89 quenched the two films, and PET-MAD relaxed them, and then, with every mass set to 25 u, melted the middle of the stack at 5000 K, held it at 3200 K for 4.5 ps, cooled it to 1400 K in 9 ps and then to 100 K, and relaxed it. r²SCAN at 500 eV (PAW, Γ point, dipole correction) then relaxed it for up to 12 steps, towards 0.12 eV/Å. Atoms tagged 0 stayed where the potentials put them, and those tagged 2 moved as one body. The undoped stacks' and crystalline oxides' values were calculated beforehand in the DFT code, with the same PAW files. A threshold shift is the vacuum step of a blank, which is the same stack with a layer of HfO₂, less this stack's.", "check_against_measurements": "This method missed its check: for six elements, differences between mean shifts were 0.32 V off, where 0.25 was allowed and predicting no change gives 0.44. That supports a large change's direction, and not its size. The other quantities are unchecked. No measured shift was compared for Ba.", "limits": "There is no silicon channel, gate metal or fixed charge, and the layer was put at the interface by hand. The potentials have no explicit long-range electrostatics. PET-MAD's energies favour large dipoles more than r²SCAN's do, so it probably exaggerates differences between layers. The slab's free faces can set its gap. The melt's height is fixed by an assumed volume for each oxide, which the added thickness mostly repeats.", "note": "This is one small glass. Its step scatters from glass to glass by 0.6 to 1.2 V, depending on the layer, so only the mean of many is a prediction. A state's shares are as the DFT code divides it among the atoms, and another division would give other shares.", "zero_of_the_shifts": "The blank only adds HfO₂ to HfO₂, which should shift nothing, yet its vacuum step lies 0.26 ± 0.05 V from that of the stack with no layer, for an unknown cause. So the zero of these shifts is unsure by about that much, and those from the blank were mostly more negative than the measured ones.", "threshold_shift_of_all_cells_V": {"mean": -0.51, "standard_error": 0.082, "cells": 127, "mean_from_the_stack_with_no_layer": -0.246}, "r2SCAN": {"vacuum_step_hafnia_less_silica_eV": -0.921, "slab_gap_eV": 3.07, "highest_filled_state_shares": {"Si": 0.06, "O": 0.93, "Hf": 0.0, "Ba": 0.0, "Ta": 0.0}, "lowest_empty_state_shares": {"Si": 0.01, "O": 0.36, "Hf": 0.09, "Ba": 0.0, "Ta": 0.54}, "threshold_shift_V": -1.101, "largest_force_left_eV_per_angstrom": 0.102, "dopants": {"Ba": {"effective_coordination_number": 6.29, "oxygen_bond_angstrom": 2.752, "share_of_its_oxygens_on_Si": 0.86, "share_of_its_oxygens_on_Hf": 0.07}, "Ta": {"effective_coordination_number": 4.94, "oxygen_bond_angstrom": 1.938, "share_of_its_oxygens_on_Si": 0.2, "share_of_its_oxygens_on_Hf": 0.64}}, "Si_O_Si_bridges": 43, "oxygens_on_one_Si": 10, "O_O_bonds": 0}, "structure_from_the_learned_potentials": {"cell_angstrom": [10.5, 10.5, 30.0], "elements": "Si O Si O Si O Si Si O O O Si O Si O O O Si O O O O Si O Si O O O O Si O O O O O O Si Si Si Si Si O O O O O Si O O O O O O O O O Si O O O Si Si O O O Si O Si O O Si Si O O Hf Hf O O Hf O Hf O O O O Hf Hf O Hf O Hf O O Hf O O O O O Hf O Hf O O O O Hf O O O O Hf O O Hf O O Hf Hf O O Hf O Hf Hf O Hf O O O Hf O O O Hf O O O O O O Hf Hf O Ba O Ta Ta O O O O Ta O O Ta O Ta O O O O O O O Ba O Ta O", "tags": "0101000011111101111111011001100100101110100001111000001000010100110100101212211221211221122211122111212111112212111122111222121212212212221212221111111111111111111111111", "positions_angstrom": [[3.743, 9.258, 7.396], [4.242, 10.371, 12.696], [0.996, 9.025, 6.554], [3.66, 1.742, 10.87], [5.669, 6.847, 7.562], [3.729, 0.395, 7.609], [1.188, 6.043, 6.235], [9.689, 3.949, 6.003], [8.12, 8.634, 12.325], [0.871, 6.691, 14.734], [6.084, 2.578, 11.371], [8.767, 1.179, 9.435], [1.724, 6.964, 10.051], [1.717, 5.415, 10.65], [6.398, 7.084, 8.987], [7.016, 6.834, 13.879], [3.588, 1.378, 16.246], [5.412, 6.554, 14.103], [0.33, 4.74, 10.074], [8.789, 10.295, 10.3], [4.597, 7.738, 13.297], [0.499, 0.657, 15.436], [3.985, 4.706, 6.356], [7.832, 0.702, 12.522], [3.455, 1.325, 12.417], [5.349, 4.508, 5.43], [6.988, 3.467, 7.264], [8.711, 2.465, 10.436], [2.02, 2.386, 8.828], [10.188, 5.199, 8.669], [9.614, 4.097, 7.631], [10.279, 10.04, 12.53], [8.946, 6.193, 8.954], [3.477, 3.138, 6.595], [2.212, 8.95, 13.255], [4.702, 2.614, 8.676], [3.781, 9.098, 13.747], [8.051, 7.055, 12.644], [3.242, 2.85, 9.642], [4.295, 1.884, 7.292], [7.452, 3.386, 10.96], [2.595, 9.152, 6.246], [4.532, 5.652, 7.606], [8.241, 4.316, 5.298], [0.747, 9.041, 8.165], [2.982, 4.401, 10.343], [0.413, 5.841, 13.454], [7.435, 6.547, 11.249], [9.506, 6.414, 12.853], [8.18, 1.117, 6.26], [0.695, 7.567, 5.888], [9.844, 1.242, 8.269], [0.072, 10.287, 6.066], [0.232, 5.026, 5.417], [1.559, 9.481, 10.702], [2.716, 5.594, 5.831], [6.854, 4.629, 6.113], [5.634, 1.477, 6.479], [7.288, 1.22, 8.671], [4.118, 9.437, 15.26], [9.772, 1.103, 6.618], [8.748, 10.059, 11.968], [5.046, 8.304, 7.059], [3.22, 8.6, 8.789], [7.154, 4.507, 9.834], [7.508, 6.091, 9.721], [6.85, 6.189, 6.622], [1.72, 8.475, 9.428], [0.929, 5.877, 7.846], [10.278, 2.436, 5.819], [1.365, 9.909, 12.263], [7.044, 1.832, 7.174], [5.923, 1.368, 17.224], [2.983, 3.117, 22.689], [5.43, 6.598, 20.094], [1.734, 6.609, 24.276], [5.837, 4.863, 24.699], [7.091, 5.272, 20.002], [3.34, 10.015, 20.259], [0.588, 4.86, 24.702], [1.735, 3.111, 24.276], [4.153, 1.274, 21.118], [8.232, 3.11, 22.69], [4.224, 4.125, 18.009], [6.697, 2.446, 14.694], [9.646, 8.359, 23.171], [6.984, 3.111, 24.276], [8.295, 10.012, 19.52], [2.572, 2.54, 20.683], [0.59, 8.36, 24.696], [4.397, 8.363, 23.171], [5.511, 10.113, 22.886], [4.284, 5.192, 21.049], [6.664, 10.174, 20.683], [6.716, 4.245, 16.547], [0.589, 1.362, 24.698], [8.231, 6.614, 22.689], [5.258, 5.024, 13.49], [9.36, 4.867, 21.053], [0.742, 5.187, 16.1], [3.03, 4.865, 24.648], [8.223, 3.042, 20.552], [0.26, 6.608, 22.886], [1.58, 0.899, 20.858], [4.191, 8.318, 21.048], [2.132, 6.695, 17.033], [8.276, 9.163, 17.736], [9.67, 8.424, 21.092], [0.262, 3.112, 22.885], [2.981, 10.11, 22.688], [8.325, 7.208, 18.581], [9.647, 4.859, 23.172], [0.83, 6.722, 19.448], [4.18, 2.439, 13.319], [10.402, 10.337, 20.315], [9.121, 2.723, 15.942], [8.281, 1.365, 24.647], [1.733, 10.11, 24.273], [8.626, 6.773, 20.559], [1.056, 3.043, 17.01], [9.548, 1.576, 21.022], [9.647, 1.362, 23.172], [5.839, 1.361, 24.701], [6.983, 6.612, 24.274], [4.748, 10.179, 17.071], [3.031, 8.361, 24.646], [2.348, 6.092, 20.674], [3.031, 1.363, 24.641], [5.735, 6.315, 18.067], [8.278, 4.862, 24.644], [4.397, 4.863, 23.172], [1.722, 4.316, 20.464], [8.282, 8.362, 24.648], [8.231, 10.113, 22.69], [7.708, 5.282, 17.92], [5.51, 3.112, 22.887], [2.982, 6.612, 22.689], [5.84, 8.364, 24.698], [6.842, 7.949, 20.735], [0.258, 10.11, 22.886], [10.39, 8.647, 17.544], [4.399, 1.361, 23.17], [6.985, 10.112, 24.277], [5.51, 6.614, 22.884], [5.758, 10.477, 10.539], [6.466, 9.107, 17.023], [2.998, 2.819, 17.151], [10.304, 1.442, 16.848], [2.857, 4.541, 16.064], [3.499, 6.661, 19.072], [7.713, 3.921, 12.484], [1.876, 0.958, 12.583], [5.928, 3.281, 13.263], [1.487, 5.615, 12.245], [8.066, 3.21, 18.481], [1.47, 8.076, 18.268], [8.49, 0.58, 16.953], [3.979, 5.827, 17.214], [9.529, 5.376, 17.035], [3.068, 9.369, 18.115], [4.832, 6.481, 15.606], [6.879, 1.624, 20.767], [0.21, 0.599, 18.52], [2.95, 1.959, 18.818], [0.235, 4.414, 14.249], [9.779, 2.216, 13.476], [5.227, 10.108, 19.318], [7.314, 2.446, 16.668], [1.544, 9.024, 20.049]]}, "structure_after_r2SCAN": {"cell_angstrom": [10.5, 10.5, 30.0], "elements": "Si O Si O Si O Si Si O O O Si O Si O O O Si O O O O Si O Si O O O O Si O O O O O O Si Si Si Si Si O O O O O Si O O O O O O O O O Si O O O Si Si O O O Si O Si O O Si Si O O Hf Hf O O Hf O Hf O O O O Hf Hf O Hf O Hf O O Hf O O O O O Hf O Hf O O O O Hf O O O O Hf O O Hf O O Hf Hf O O Hf O Hf Hf O Hf O O O Hf O O O Hf O O O O O O Hf Hf O Ba O Ta Ta O O O O Ta O O Ta O Ta O O O O O O O Ba O Ta O", "tags": "0101000011111101111111011001100100101110100001111000001000010100110100101212211221211221122211122111212111112212111122111222121212212212221212221111111111111111111111111", "positions_angstrom": [[3.743, 9.258, 7.396], [4.321, 10.655, 12.721], [0.996, 9.025, 6.554], [3.668, 1.835, 10.818], [5.669, 6.847, 7.562], [3.729, 0.395, 7.609], [1.188, 6.043, 6.235], [9.689, 3.949, 6.003], [8.101, 8.806, 12.284], [0.927, 7.037, 14.555], [6.085, 2.642, 11.366], [8.767, 1.243, 9.432], [1.69, 7.018, 10.025], [1.744, 5.468, 10.599], [6.398, 7.084, 8.987], [7.136, 7.003, 13.857], [3.658, 1.857, 16.086], [5.512, 6.825, 14.018], [0.346, 4.762, 10.076], [8.827, 10.41, 10.348], [4.782, 8.076, 13.226], [0.554, 1.106, 15.309], [3.985, 4.706, 6.356], [7.982, 0.897, 12.595], [3.466, 1.54, 12.381], [5.349, 4.508, 5.43], [6.988, 3.467, 7.264], [8.699, 2.569, 10.375], [2.018, 2.446, 8.782], [10.188, 5.199, 8.669], [9.614, 4.097, 7.631], [10.352, 10.101, 12.553], [8.946, 6.193, 8.954], [3.477, 3.138, 6.595], [2.346, 9.14, 13.223], [4.702, 2.614, 8.676], [3.893, 9.369, 13.742], [8.118, 7.221, 12.58], [3.243, 2.906, 9.594], [4.295, 1.884, 7.292], [7.43, 3.455, 10.928], [2.595, 9.152, 6.246], [4.532, 5.652, 7.606], [8.241, 4.316, 5.298], [0.747, 9.041, 8.165], [3.008, 4.468, 10.268], [0.488, 6.075, 13.356], [7.459, 6.663, 11.225], [9.602, 6.623, 12.683], [8.18, 1.117, 6.26], [0.695, 7.567, 5.888], [9.844, 1.242, 8.269], [0.072, 10.287, 6.066], [0.232, 5.026, 5.417], [1.592, 9.556, 10.688], [2.716, 5.594, 5.831], [6.854, 4.629, 6.113], [5.634, 1.477, 6.479], [7.288, 1.22, 8.671], [4.162, 9.759, 15.246], [9.772, 1.103, 6.618], [8.818, 10.209, 12.018], [5.046, 8.304, 7.059], [3.22, 8.6, 8.789], [7.094, 4.573, 9.812], [7.513, 6.134, 9.724], [6.85, 6.189, 6.622], [1.723, 8.526, 9.431], [0.929, 5.877, 7.846], [10.278, 2.436, 5.819], [1.429, 10.036, 12.242], [7.044, 1.832, 7.174], [5.965, 1.89, 17.176], [2.955, 3.699, 22.531], [5.437, 7.16, 19.953], [1.706, 7.191, 24.117], [5.81, 5.446, 24.541], [7.107, 5.814, 19.862], [3.318, 10.597, 20.112], [0.56, 5.442, 24.544], [1.707, 3.693, 24.117], [4.151, 1.855, 20.964], [8.205, 3.693, 22.532], [4.203, 4.614, 17.953], [6.605, 2.773, 14.652], [9.618, 8.941, 23.013], [6.957, 3.694, 24.118], [8.293, 10.557, 19.361], [2.592, 3.109, 20.511], [0.562, 8.942, 24.538], [4.369, 8.945, 23.013], [5.484, 10.695, 22.728], [4.287, 5.761, 20.904], [6.677, 10.743, 20.536], [6.773, 4.74, 16.381], [0.562, 1.944, 24.54], [8.204, 7.196, 22.531], [5.279, 5.33, 13.364], [9.37, 5.443, 20.903], [0.786, 5.624, 16.028], [3.003, 5.447, 24.49], [8.199, 3.616, 20.413], [0.232, 7.19, 22.728], [1.555, 1.512, 20.721], [4.162, 8.882, 20.889], [2.132, 7.16, 16.909], [8.317, 9.674, 17.592], [9.658, 8.996, 20.942], [0.234, 3.694, 22.727], [2.953, 10.693, 22.53], [8.349, 7.729, 18.418], [9.619, 5.442, 23.014], [0.834, 7.313, 19.329], [4.101, 2.749, 13.219], [10.384, 10.907, 20.19], [9.138, 3.167, 15.74], [8.254, 1.947, 24.489], [1.705, 10.692, 24.115], [8.64, 7.335, 20.402], [1.095, 3.519, 16.881], [9.522, 2.153, 20.874], [9.619, 1.944, 23.014], [5.811, 1.944, 24.543], [6.955, 7.194, 24.116], [4.803, 10.685, 16.992], [3.004, 8.944, 24.488], [2.354, 6.654, 20.521], [3.003, 1.945, 24.483], [5.742, 6.816, 17.942], [8.251, 5.445, 24.486], [4.369, 5.445, 23.014], [1.752, 4.885, 20.223], [8.254, 8.944, 24.49], [8.203, 10.695, 22.532], [7.722, 5.796, 17.77], [5.483, 3.694, 22.729], [2.954, 7.194, 22.531], [5.812, 8.946, 24.54], [6.841, 8.512, 20.56], [0.23, 10.693, 22.728], [10.435, 9.179, 17.354], [4.371, 1.944, 23.012], [6.957, 10.694, 24.118], [5.483, 7.196, 22.726], [5.801, 10.542, 10.605], [6.504, 9.622, 16.91], [3.048, 3.276, 17.022], [10.326, 1.933, 16.686], [2.91, 5.0, 15.947], [3.507, 7.211, 18.924], [7.702, 4.073, 12.41], [1.897, 1.108, 12.515], [5.877, 3.548, 13.192], [1.566, 5.691, 12.193], [8.099, 3.738, 18.333], [1.501, 8.617, 18.111], [8.507, 1.081, 16.802], [3.984, 6.298, 17.112], [9.557, 5.851, 16.918], [3.089, 9.879, 17.972], [4.895, 6.83, 15.495], [6.867, 2.192, 20.618], [0.176, 1.152, 18.387], [2.972, 2.376, 18.666], [0.278, 4.72, 14.236], [9.935, 2.517, 13.298], [5.215, 10.659, 19.184], [7.357, 2.935, 16.566], [1.521, 9.637, 19.861]]}, "run_times": ["melt and quench of 2 cells with the learned potential PET-MAD, 64 runs (169 atoms): 2,035 to 5,130 s each on 4 vCPUs (AMD EPYC, Intel Xeon).", "r²SCAN relaxation, 128 runs (169 atoms): 124 to 1,449 s each on 16 vCPUs (AMD EPYC, Intel Xeon).", "HSE06 single point, 4 runs (169 atoms): 440 to 736 s each on 16 vCPUs (AMD EPYC, Intel Xeon)."]}